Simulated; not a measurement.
{"formula": "Sc5Zr4Zn", "space_group": "P4/mmm", "property": "optical response and colour of a metal", "method": {"name": "r²SCAN", "program": "dft", "known_error": "In our tests on 21 metals, its reflectance near 633 nm missed the measured one by 4 percentage points in the median, but by 19 to 28 in copper, TiN and AuAl₂, and in an earlier test by 38 in VN."}, "notes": ["The spectrum is that of independent particles, without local fields or spin–orbit coupling. The free electrons' damping isn't calculated, but taken as 0.1 eV. The transitions between bands are smeared by 0.1 eV, and their lifetimes, which would smooth peaks and dips, are left out.", "A reflectance is a flat surface's at normal incidence, and the colour is that of its mirror reflection in daylight. They and ε are means over polarisations. The film is free-standing and has that mean ε, and the sunlight is AM1.5G. The sphere is far smaller than the wavelength, and a value for a range is a mean over photon energy.", "These are the figures of the magnetic order that is given, and can change much with that order. The plasma energy and colour can be far off if the moments are false.", "The lowest plasmon is taken as the first energy at which ε₁ rises through zero with an ε₂ under 2, or under 5 if that zero is sharp. The strongest peak of energy loss can lie far higher. Over 8 eV ε₁ often grazes zero, so the plasmon can be many eV wide, and another zero could have counted. Its energy hasn't been tested against measurement."], "caution": "The crystal's structure or ground state is in some doubt; see the notes after the results.", "structure": {"cell": {"a": 3.225, "c": 21.858}, "sites": [["Sc", "1a", 0, 0, 0], ["Sc", "2g", 0, 0, 0.2089], ["Sc", "2g", 0, 0, 0.4179], ["Zr", "2h", 0.5, 0.5, 0.1049], ["Zr", "2h", 0.5, 0.5, 0.3151], ["Zn", "1d", 0.5, 0.5, 0.5]], "relaxed_in": "r²SCAN", "starting_structure": "a calculated one from the Alexandria database"}, "values": {"unscreened_plasma_energy_of_free_electrons_eV": 2.73, "least_unscreened_plasma_energy_over_polarisations_eV": 1.57, "polarisation_of_plasmon_and_onset": "across c", "lowest_plasmon_eV": 14.71, "interband_onset_eV": null, "reflectance_percent": {"450 nm": 51, "550 nm": 51, "633 nm": 53, "650 nm": 53}, "permittivity_at_633_nm": {"ε1": -2.1, "ε2": 17}, "interband_ε2": {"0.5 eV": 99, "0.75 eV": 56, "1 eV": 38, "1.25 eV": 28, "1.5 eV": 21, "2 eV": 17, "3 eV": 13, "5 eV": 5.7}, "plasmonic_quality_−ε1/ε2_at_633_nm": 0.13, "colour_CIELAB": {"L*": 77, "a*": 1, "b*": 1, "C*": 1}, "sunlight_absorbed_by_an_opaque_piece_percent": 40, "daylight_through_a_10_nm_film_percent": 28, "width_of_hyperbolic_range_eV": 0.0, "absorption_of_a_small_sphere_in_water_um2_per_um3": {"400 to 700 nm": 18, "700 to 1350 nm": 5.8}, "mean_interband_ε2_from_800_to_2500_nm": 44}, "ground_state": {"method": "r²SCAN", "program": "dft", "energy_above_hull_meV_per_atom": 56, "magnetic_order": "ferrimagnetic", "kind_of_order_is_decided_in_this_method": false}, "notes_on_the_results": {"notes": ["The free electrons' plasma energy is 2.73 eV (3.2 across c and 1.6 along c). The plasmon is given for light polarised across c, where the crystal conducts best. That polarisation's ε₁ first rises through zero at 2.24 eV, but with an ε₂ of 14 that is too damped to count as a plasmon. The lowest zero that is sharp, or has little loss, is the plasmon at 14.71 eV. By axis, the lowest plasmons are: none under 8 eV (a zero at 2.24 eV is too damped) across c and 7.03 eV along c.", "Up to 8 eV, the mean ε₂ of the transitions between bands has a local peak of 4.8 at 7.4 eV. For light polarised across c, the ε₂ of the transitions between bands is already over 1 at 0.3 eV, the lowest energy that is looked at, so no onset is given. A clear window, in which it stays under 1 just above the plasmon, is looked for only where the plasmon lies under 5 eV.", "At 633 nm, depending on the polarisation, it reflects 51% across c and 57% along c, a contrast of 6 points.", "The absorption of a small sphere of it in water has no strong, clear peak between 0.5 and 5 eV, but rises to 92 μm² per μm³ by 5 eV. The sphere's plasmon needs ε₁ near −3.5 and a small ε₂.", "From 2.25 eV to 2.36 eV, ε₁ is negative for one polarisation and positive for another. But to count as hyperbolic it has to be larger in size than ε₂ in both, and no such range is 0.05 eV wide. Within that stretch it comes nearest at 2.32 eV, where ε is 0.25 + 15i across c and −3.7 + 16i along c.", "The remaining notes are on the crystal's structure and ground state.", "DFT often gives a metal weak moments that the real one lacks, so this one's may not be real."]}, "run_times": {"this_property": ["r²SCAN single point with independent-particle optics (10 atoms, 484 k-points, 242-point k-mesh for the optics, 170 bands, k·p interpolation between the k-points, spin-polarised): 1.8 min on 16 vCPUs (AMD EPYC)."]}}